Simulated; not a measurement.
{"formula": "Ta2Rh3", "space_group": "Fdd2", "property": "relaxed structure and formation energy", "method": {"name": "r²SCAN", "program": "dft", "known_error": "On alloys and other crystals with few anions or none in our tests, it missed measured formation enthalpies by 0.05 eV per atom and volumes by 1.5% on average. Its competing phases and elements may have used any of our builds. Put on one zero, their energies agreed within 0.13 meV per atom in nine of ten, but about one magnetic run in fifty ended in another state."}, "notes": ["A learned potential took the relaxation's first steps, and DFT finished it. No distortion of lower symmetry was looked for, except any that an order of spins or orbitals brings, so the crystal may be unstable against one.", "The values with spin–orbit coupling rest on a further run, with no atom moved. All the others leave it out.", "The hull is built from a list of measured and predicted phases of these elements, in the same method. Most of those were relaxed by a learned potential and then loosely by DFT, which in a few left the potential's cell as it was.", "In our tests the cohesive energies of 22 transition metals missed by 0.4 eV per atom on average, and a compound carries its elements' errors in proportion.", "The states at the Fermi level are averaged over about 0.1 eV.", "A label such as Rh1 counts that element's sites, in the structure's order.", "The formation energy is relative to bcc Ta and fcc Rh.", "Our list of phases has no other structure of this formula, so none was compared."], "values": {"formation_energy_eV_per_atom": -0.517, "energy_above_hull_meV_per_atom": 73, "cohesive_energy_eV_per_atom": 6.96, "band_gap_eV": 0.0, "states_at_fermi_level_per_eV_per_atom": 0.67, "unenhanced_sommerfeld_coefficient_mJ_per_K2_per_mol_of_atoms": 1.58, "density_g_per_cm3": 14.46, "volume_Å3_per_atom": 15.41, "magnetic_order": "none", "formation_energy_with_spin_orbit_eV_per_atom": -0.521, "band_gap_with_spin_orbit_eV": 0.0, "states_at_fermi_level_with_spin_orbit_per_eV_per_atom": 0.67, "dimensions_of_bonding": 3, "is_polar": true, "nearest_neighbours_Å": {"Ta–Rh": 2.6}, "neighbours": {"Ta": "9 Rh at 2.60 to 2.98 Å and 4 Ta (2 at 2.97 and 2 at 3.25 Å)", "Rh1": "6 Ta (2 at 2.61, 2 at 2.62 and 2 at 2.98 Å) and 6 Rh (2 at 2.76, 2 at 2.90 and 2 at 2.97 Å) [distorted anticuboctahedron]", "Rh2": "6 Ta at 2.60 to 2.95 Å and 6 Rh at 2.73 to 2.97 Å"}, "lowest_mixture_of_other_formulas": [{"formula": "TaRh2", "space_group": "I4_1/amd", "share_of_atoms": 0.84, "formation_energy_eV_per_atom": -0.633, "structure_is_from": "our own calculations"}, {"formula": "Ta3Rh", "space_group": "Pm-3n", "share_of_atoms": 0.16, "formation_energy_eV_per_atom": -0.364, "structure_is_by_analogy": true}], "energy_above_that_mixture_meV_per_atom": 73}, "structure": {"cell": {"a": 9.436, "b": 13.169, "c": 4.959}, "sites": [["Ta", "16b", 0.0409, 0.1955, 0], ["Rh", "8a", 0, 0, 0.0642], ["Rh", "16b", 0.0559, 0.1017, 0.5394]], "relaxed_in": "r²SCAN", "before_relaxation": {"source": "a calculated one from the Alexandria database", "space_group": "Fdd2", "cell": {"a": 9.499, "b": 13.283, "c": 5}, "sites": [["Ta", "16b", 0.0403, 0.1958, 0], ["Rh", "8a", 0, 0, 0.0639], ["Rh", "16b", 0.0552, 0.1019, 0.5388]]}}, "notes_on_the_results": {"notes": ["No lower state came from starting with parallel or opposed spins."]}, "run_times": {"relaxation_and_ground_state": ["The learned potential PET-MAD, first guess at the structure, which DFT may not use (10 atoms): 24 s on 4 vCPUs (AMD EPYC).", "r²SCAN single point, 12 runs (10 atoms): from 9 s (75 k-points, spin-polarised) to 2.0 min (648 k-points) on 4 vCPUs, summing to 11 min.", "r²SCAN relaxation (10 atoms, 240 k-points, 7 steps): 26 s on 4 vCPUs (AMD EPYC 9R45).", "r²SCAN single point with band energies (10 atoms, 324 k-points, bands at 258 k-points): 72 s on 4 vCPUs (Intel Xeon 6975P-C).", "r²SCAN single point with density of states (10 atoms, 162 k-points, 1,296-point k-mesh for the density of states): 36 s on 4 vCPUs (Intel Xeon Platinum 8488C).", "r²SCAN+SOC single point with density of states (10 atoms, 162 k-points, 1,296-point k-mesh for the density of states): 5.4 min on 4 vCPUs (Intel Xeon Platinum 8375C).", "Together these used 75 vCPU-minutes."]}}